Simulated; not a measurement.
{"formula": "ScTi2SnN", "space_group": "P4/mmm", "property": "relaxed structure and formation energy", "method": {"name": "r²SCAN", "program": "dft", "known_error": "On compounds other than oxides and halides in our tests, it missed measured formation enthalpies by 0.06 eV per atom and volumes by 1.6% on average. Its competing phases and elements may have used any of our builds. Put on one zero, their energies agreed within 0.13 meV per atom in nine of ten, but about one magnetic run in fifty ended in another state."}, "notes": ["A learned potential took the relaxation's first steps, and DFT finished it. No distortion of lower symmetry was looked for, except any that an order of spins or orbitals brings, so the crystal may be unstable against one.", "The values with spin–orbit coupling rest on a further run, with no atom moved and the spins started along c. All the others leave it out.", "The hull is built from a list of measured and predicted phases of these elements, in the same method. Most of those were relaxed by a learned potential and then loosely by DFT, which in a few left the potential's cell as it was.", "In our tests the cohesive energies of 22 transition metals missed by 0.4 eV per atom on average, and a compound carries its elements' errors in proportion.", "The states at the Fermi level are averaged over about 0.1 eV.", "Our list of phases has no other structure of this formula, so none was compared.", "r²SCAN can give a metal moments that are too large, or that the real one lacks, and can choose the wrong order."], "values": {"formation_energy_eV_per_atom": -1.066, "energy_above_hull_meV_per_atom": 103, "cohesive_energy_eV_per_atom": 5.35, "band_gap_eV": 0.0, "states_at_fermi_level_per_eV_per_atom": 0.77, "unenhanced_sommerfeld_coefficient_mJ_per_K2_per_mol_of_atoms": 1.81, "density_g_per_cm3": 5.77, "volume_Å3_per_atom": 15.73, "magnetic_order": "antiferromagnetic", "kind_of_order_is_decided_in_this_method": true, "net_moment_μB_per_formula_unit": 0.0, "formation_energy_with_spin_orbit_eV_per_atom": -1.066, "band_gap_with_spin_orbit_eV": 0.0, "states_at_fermi_level_with_spin_orbit_per_eV_per_atom": 0.77, "dimensions_of_bonding": 3, "is_polar": false, "nearest_neighbours_Å": {"Ti–N": 2.09, "Sc–N": 2.26, "Sc–Sn": 2.95}, "neighbours": {"Sc": "2 N at 2.26 Å (180° apart), 4 Sn at 2.95 Å and 8 Ti at 3.08 Å", "Ti": "2 N at 2.09 Å (180° apart), 4 Ti at 2.95 Å, 4 Sc at 3.08 Å and 4 Sn at 3.08 Å", "Sn": "4 Sc at 2.95 Å and 8 Ti at 3.08 Å [cuboctahedron]", "N": "4 Ti at 2.09 Å and 2 Sc at 2.26 Å [NTi₄Sc₂ octahedron]"}, "lowest_mixture_of_other_formulas": [{"formula": "Sc3Ti2Sn3", "space_group": "P6_3/mcm", "share_of_atoms": 0.533, "formation_energy_eV_per_atom": -0.643, "structure_is_from": "our own calculations"}, {"formula": "Ti6N5", "space_group": "C2/m", "share_of_atoms": 0.367, "formation_energy_eV_per_atom": -1.854, "structure_is_from": "Alexandria"}, {"formula": "Ti2N", "space_group": "P4_2/mnm", "share_of_atoms": 0.1, "formation_energy_eV_per_atom": -1.458, "structure_is_from": "the Materials Project"}], "energy_above_that_mixture_meV_per_atom": 103}, "structure": {"cell": {"a": 4.171, "c": 4.521}, "sites": [["Sc", "1a", 0, 0, 0], ["Ti", "2e", 0, 0.5, 0.5], ["Sn", "1c", 0.5, 0.5, 0], ["N", "1b", 0, 0, 0.5]], "relaxed_in": "r²SCAN", "before_relaxation": {"source": "a calculated one from the Alexandria database", "space_group": "P4/mmm", "cell": {"a": 4.171, "c": 4.554}, "sites": [["Sc", "1a", 0, 0, 0], ["Ti", "2e", 0, 0.5, 0.5], ["Sn", "1c", 0.5, 0.5, 0], ["N", "1b", 0, 0, 0.5]]}}, "notes_on_the_results": {"notes": ["The formation energy is relative to hcp Sc (ferromagnetic in r²SCAN, unlike the real metal; the moments lower that metal by about 40 meV per Sc atom), ω-Ti (lower in r²SCAN than its usual form), grey Sn and N₂ molecules."]}, "run_times": {"relaxation_and_ground_state": ["The learned potential PET-MAD, first guess at the structure, which DFT may not use (5 atoms): 16 s on 4 vCPUs (AMD EPYC).", "r²SCAN single point, 12 runs: from 4 s (5 atoms, 392 k-points, light settings) to 48 s (10 atoms, 200 k-points, spin-polarised, light settings) on 4 vCPUs, summing to 4.1 min.", "r²SCAN single point, 2 runs (spin-polarised): 38 s (10 atoms, 576 k-points) and 49 s (20 atoms, 288 k-points) on 16 vCPUs (Intel Xeon).", "r²SCAN relaxation (5 atoms, 490 k-points, spin-polarised, 5 steps): 23 s on 4 vCPUs (Intel Xeon).", "r²SCAN relaxation, 5 runs (spin-polarised): from 8 s (5 atoms, 1,134 k-points, 4 steps) to 81 s (10 atoms, 576 k-points, 6 steps) on 16 vCPUs, summing to 2.6 min.", "r²SCAN single point, 2 runs (10 atoms, 196 k-points, spin-polarised, light settings): 25 to 64 s each on 4 vCPUs (AMD EPYC).", "r²SCAN single point with band energies (10 atoms, 576 k-points, bands at 255 k-points, spin-polarised): 18 s on 16 vCPUs (AMD EPYC).", "r²SCAN single point with density of states (10 atoms, 128 k-points, 1,024-point k-mesh for the density of states, spin-polarised): 12 s on 16 vCPUs (Intel Xeon).", "r²SCAN+SOC single point with density of states (10 atoms, 128 k-points, 1,024-point k-mesh for the density of states): 82 s on 16 vCPUs (Intel Xeon).", "Together these used 2.0 vCPU-hours."]}}